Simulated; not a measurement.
{"material": "amorphous Hf₂P₂O₉ on 4H-SiC", "family": "amorphous insulators on GaN and silicon carbide", "design": {"channel": "4H-SiC", "host": "P", "guest": "Hf", "share": 0.5, "nitrogen": 0}, "what": "one cell of amorphous Hf₂P₂O₉", "formula": "Hf16O72P16", "method": "Quenched from the melt with the learned potential PET-MAD, which also gave the vibrations, and relaxed with its cell in r²SCAN (our DFT code). The gap with vibrations is from one snapshot, so its difference from the gap at rest is noisy. A gap is at Γ. It passes over one filled level for every 20 anions, and up to as many empty ones that are spread over fewer than ten atoms. The optical permittivity is from r²SCAN in VASP.", "check_against_measurements": {"summary": "Barriers for holes were compared with 18 photoemission values from three groups, mostly of simple oxides on GaN. A change of insulator within one group's values was 0.63 eV off, against 1.03 eV for predicting no change, but among the metal oxides alone it was hardly better than predicting no change. Barriers for electrons failed the same check (1.6 eV off, no better than no change), and oxynitrides, the interface's own dipole and the other properties are unchecked.", "properties": {"barrier for holes": {"bar": "missed, with an error in a change of 0.63 eV, where 0.5 was allowed and predicting no change gives 1.03", "least_change_taken_as_resolved": "0.65 eV"}}, "failed": {"barrier for electrons": "an error in a change of 1.63 eV, against a bar of 0.50 and 1.60 for predicting no change"}}, "known_limit": "Against 12 measured cases on GaN and SiC, ten of this method's conduction edges were within about 0.8 eV, as often high as low. MgO's was about 3 eV too low, and that of an oxide of Al and Ti 1.5 eV too high. So a change in the barrier for electrons between insulators was no better than predicting none.", "caveats": ["By our own rule, a cell is partly crystallised if its cations' strongest Bragg peak is over half a perfect crystal's. Glassy ones have 0.15 to 0.4 of it, and some lie between.", "The hybrid's gaps of these glasses can miss those of real films by about 2 eV either way. Silica's is 9.9 eV against a measured 8.9 (Afanas'ev and Stesmans, 2000), and MgO's barriers on GaN are 2.3 eV for holes and 0.1 for electrons, against a measured 1.2 and 2.8 (Supardan and colleagues, 2019)."], "quench_ps": 13.8, "partly_crystallised": false, "density_g_cm3": 4.189, "optical_permittivity_zz": 2.532, "gap_ev": {"r2scan": 5.365, "hse06": 6.542, "dielectric_dependent_pbe0": 8.683, "dielectric_dependent_pbe0_with_vibrations": 8.347}, "cations": {"Hf": {"anions_around": 5.688, "median_bond_angstrom": 2.088}, "P": {"anions_around": 4.0, "median_bond_angstrom": 1.528}}, "largest_force_left_ev_angstrom": 0.054, "structure_from_learned_potential": {"lattice_angstrom": [[12.094, 0.0, 0.0], [0.0, 12.094, 0.0], [0.0, 0.0, 12.094]], "sites_fractional": [["O", 0.6885, 0.8558, 0.8743], ["Hf", 0.9998, 0.2598, 0.0503], ["P", 0.4714, 0.3223, 0.501], ["Hf", 0.8001, 0.4744, 0.9241], ["O", 0.9567, 0.7596, 0.1142], ["O", 0.1781, 0.5768, 0.5023], ["O", 0.1546, 0.8444, 0.4628], ["Hf", 0.5978, 0.5461, 0.135], ["Hf", 0.1659, 0.7724, 0.8466], ["O", 0.169, 0.766, 0.1669], ["O", 0.2613, 0.3796, 0.984], ["O", 0.0131, 0.5196, 0.3837], ["Hf", 0.3743, 0.2135, 0.6797], ["P", 0.0593, 0.3326, 0.6082], ["O", 0.1708, 0.6239, 0.3083], ["O", 0.1877, 0.6482, 0.7121], ["O", 0.7736, 0.4335, 0.553], ["O", 0.9093, 0.3666, 0.9722], ["P", 0.1368, 0.5293, 0.3927], ["O", 0.176, 0.3757, 0.6171], ["P", 0.7154, 0.4379, 0.6621], ["Hf", 0.6359, 0.0105, 0.8975], ["O", 0.2219, 0.6536, 0.9386], ["O", 0.9296, 0.0144, 0.7191], ["O", 0.9792, 0.4221, 0.5793], ["O", 0.6737, 0.3415, 0.8874], ["O", 0.3864, 0.3729, 0.5826], ["O", 0.099, 0.1039, 0.0839], ["O", 0.2802, 0.1733, 0.1661], ["Hf", 0.0705, 0.8996, 0.1176], ["O", 0.4773, 0.575, 0.0367], ["O", 0.4033, 0.0652, 0.7228], ["P", 0.4409, 0.4279, 0.3008], ["O", 0.2463, 0.1625, 0.5699], ["O", 0.9736, 0.6764, 0.5627], ["O", 0.7393, 0.053, 0.0193], ["O", 0.4868, 0.2055, 0.5406], ["Hf", 0.2216, 0.3053, 0.246], ["O", 0.8558, 0.6953, 0.3636], ["O", 0.2744, 0.584, 0.1371], ["O", 0.7651, 0.6439, 0.571], ["O", 0.2302, 0.9675, 0.1405], ["P", 0.6275, 0.2697, 0.7968], ["O", 0.2022, 0.1904, 0.3668], ["O", 0.9268, 0.1169, 0.9394], ["O", 0.2847, 0.0934, 0.9833], ["Hf", 0.3301, 0.539, 0.9704], ["O", 0.7238, 0.6484, 0.8949], ["O", 0.0683, 0.8244, 0.7021], ["Hf", 0.3288, 0.0025, 0.851], ["O", 0.5669, 0.4007, 0.486], ["O", 0.1553, 0.439, 0.8182], ["P", 0.9525, 0.6377, 0.0974], ["O", 0.0227, 0.2556, 0.7027], ["O", 0.0699, 0.5852, 0.1281], ["O", 0.6837, 0.3114, 0.6844], ["O", 0.7098, 0.4764, 0.0568], ["O", 0.8764, 0.5812, 0.186], ["O", 0.4333, 0.531, 0.3732], ["Hf", 0.1223, 0.7222, 0.5786], ["O", 0.0521, 0.9354, 0.3015], ["O", 0.1705, 0.0489, 0.7944], ["O", 0.4857, 0.9977, 0.9265], ["O", 0.5841, 0.7214, 0.5262], ["O", 0.8474, 0.7719, 0.7757], ["P", 0.2004, 0.3395, 0.8789], ["P", 0.0665, 0.928, 0.4239], ["P", 0.8621, 0.0725, 0.0453], ["P", 0.7325, 0.7479, 0.8225], ["O", 0.0979, 0.8686, 0.9611], ["O", 0.0872, 0.3307, 0.1663], ["Hf", 0.5154, 0.5642, 0.5308], ["O", 0.6508, 0.7323, 0.7185], ["O", 0.3536, 0.4057, 0.2134], ["Hf", 0.9147, 0.8705, 0.651], ["O", 0.7806, 0.5111, 0.353], ["Hf", 0.2709, 0.5071, 0.6875], ["O", 0.8756, 0.1709, 0.1244], ["O", 0.7508, 0.8508, 0.5823], ["O", 0.063, 0.2443, 0.5057], ["Hf", 0.8835, 0.5496, 0.4922], ["O", 0.2777, 0.2729, 0.8019], ["O", 0.5036, 0.2747, 0.7781], ["P", 0.7976, 0.6174, 0.2869], ["O", 0.1065, 0.0453, 0.4754], ["O", 0.6625, 0.147, 0.8068], ["O", 0.6893, 0.6544, 0.2296], ["O", 0.5528, 0.427, 0.2424], ["O", 0.4212, 0.3197, 0.377], ["O", 0.1943, 0.4222, 0.3676], ["P", 0.161, 0.1616, 0.4801], ["O", 0.7931, 0.4749, 0.7545], ["O", 0.9191, 0.5933, 0.9867], ["O", 0.6088, 0.5071, 0.6628], ["P", 0.2262, 0.0844, 0.0938], ["P", 0.1766, 0.6441, 0.1788], ["Hf", 0.0305, 0.1164, 0.7987], ["O", 0.3031, 0.8472, 0.8229], ["O", 0.383, 0.5968, 0.6005], ["O", 0.9617, 0.908, 0.4916], ["O", 0.9141, 0.9679, 0.0883], ["O", 0.1075, 0.2561, 0.9139], ["O", 0.3677, 0.5089, 0.8148], ["P", 0.6907, 0.7412, 0.5923]]}, "structure_after_r2scan": {"lattice_angstrom": [[12.131, -0.06, -0.469], [-0.06, 11.8, -0.083], [-0.469, -0.083, 12.491]], "sites_fractional": [["O", 0.6639, 0.8526, 0.852], ["Hf", 0.0027, 0.2705, 0.0385], ["P", 0.4895, 0.281, 0.4861], ["Hf", 0.7864, 0.4839, 0.9238], ["O", 0.946, 0.7686, 0.1409], ["O", 0.1896, 0.6005, 0.5038], ["O", 0.1483, 0.869, 0.4771], ["Hf", 0.5934, 0.5346, 0.1437], ["Hf", 0.1598, 0.792, 0.8558], ["O", 0.1666, 0.7655, 0.1634], ["O", 0.2661, 0.3773, 0.9855], ["O", 0.0219, 0.5212, 0.3939], ["Hf", 0.3608, 0.2261, 0.6637], ["P", 0.0889, 0.3424, 0.6145], ["O", 0.1671, 0.6361, 0.3124], ["O", 0.2083, 0.6754, 0.7176], ["O", 0.8106, 0.4137, 0.5669], ["O", 0.9056, 0.3818, 0.9726], ["P", 0.1451, 0.5423, 0.3992], ["O", 0.2151, 0.3663, 0.6318], ["P", 0.7455, 0.4215, 0.6643], ["Hf", 0.6219, 0.0114, 0.8877], ["O", 0.2116, 0.662, 0.9413], ["O", 0.9198, 0.0188, 0.7], ["O", 0.0259, 0.4502, 0.5996], ["O", 0.6681, 0.3459, 0.8741], ["O", 0.4069, 0.358, 0.5424], ["O", 0.095, 0.1093, 0.0852], ["O", 0.2773, 0.1803, 0.1775], ["Hf", 0.0643, 0.9045, 0.1206], ["O", 0.4613, 0.586, 0.0689], ["O", 0.3814, 0.0801, 0.7214], ["P", 0.4606, 0.3971, 0.2953], ["O", 0.2416, 0.1561, 0.5502], ["O", 0.9822, 0.6869, 0.5639], ["O", 0.7371, 0.0593, 0.0], ["O", 0.4771, 0.1677, 0.5359], ["Hf", 0.2176, 0.316, 0.2495], ["O", 0.8532, 0.6913, 0.3794], ["O", 0.2498, 0.5675, 0.1455], ["O", 0.7819, 0.63, 0.5828], ["O", 0.2252, 0.9716, 0.1516], ["P", 0.6271, 0.2717, 0.7803], ["O", 0.1775, 0.1962, 0.3561], ["O", 0.9217, 0.1198, 0.9266], ["O", 0.277, 0.0974, 0.9988], ["Hf", 0.3178, 0.5478, 0.9891], ["O", 0.7221, 0.6479, 0.869], ["O", 0.0618, 0.8322, 0.7067], ["Hf", 0.3184, 0.0348, 0.8566], ["O", 0.5941, 0.3505, 0.4884], ["O", 0.1684, 0.4359, 0.8151], ["P", 0.9336, 0.6449, 0.1175], ["O", 0.0446, 0.2571, 0.6917], ["O", 0.05, 0.5859, 0.142], ["O", 0.7071, 0.294, 0.6866], ["O", 0.6897, 0.4874, 0.0435], ["O", 0.8638, 0.5833, 0.2002], ["O", 0.4627, 0.498, 0.3727], ["Hf", 0.1295, 0.742, 0.5865], ["O", 0.0416, 0.9333, 0.3046], ["O", 0.1503, 0.047, 0.8019], ["O", 0.479, 0.0216, 0.9275], ["O", 0.5918, 0.6737, 0.5079], ["O", 0.8342, 0.79, 0.7672], ["P", 0.2075, 0.333, 0.8793], ["P", 0.0502, 0.9365, 0.4243], ["P", 0.8611, 0.0795, 0.0286], ["P", 0.7218, 0.7514, 0.8016], ["O", 0.0836, 0.8678, 0.9709], ["O", 0.0901, 0.3451, 0.157], ["Hf", 0.5159, 0.5158, 0.5369], ["O", 0.645, 0.7256, 0.6946], ["O", 0.3601, 0.395, 0.2161], ["Hf", 0.9059, 0.867, 0.6383], ["O", 0.7922, 0.497, 0.3633], ["Hf", 0.2816, 0.5279, 0.7153], ["O", 0.8788, 0.1826, 0.1038], ["O", 0.7427, 0.8337, 0.5602], ["O", 0.0737, 0.274, 0.5012], ["Hf", 0.8986, 0.5463, 0.5008], ["O", 0.2829, 0.2559, 0.8152], ["O", 0.5074, 0.2919, 0.741], ["P", 0.7948, 0.6085, 0.3027], ["O", 0.0688, 0.0679, 0.4648], ["O", 0.6446, 0.144, 0.7971], ["O", 0.6807, 0.6398, 0.2495], ["O", 0.5634, 0.3965, 0.2325], ["O", 0.4461, 0.2805, 0.359], ["O", 0.2073, 0.4366, 0.3722], ["P", 0.1476, 0.1718, 0.4675], ["O", 0.8157, 0.464, 0.7626], ["O", 0.891, 0.6086, 0.0072], ["O", 0.6363, 0.4868, 0.6538], ["P", 0.222, 0.0892, 0.1032], ["P", 0.164, 0.6426, 0.1856], ["Hf", 0.0168, 0.1227, 0.7902], ["O", 0.2961, 0.8727, 0.8503], ["O", 0.4005, 0.5635, 0.6212], ["O", 0.9495, 0.9083, 0.4851], ["O", 0.91, 0.9732, 0.0752], ["O", 0.1042, 0.2603, 0.9074], ["O", 0.3741, 0.5274, 0.8451], ["P", 0.6917, 0.7182, 0.5779]]}, "run_times": ["r²SCAN and HSE06 on the channel's crystal in our DFT code (8 atoms): 8 s on 16 vCPUs (Intel Xeon).", "melt, quench and vibrations of the glass with PET-MAD, 6 runs (104 atoms): 1,494 to 1,848 s each on 4 vCPUs (AMD EPYC).", "r²SCAN relaxation of the glass in our DFT code, 6 runs (104 atoms): 165 to 645 s each on 16 vCPUs (AMD EPYC, Intel Xeon).", "levels of the glass in our DFT code, once with HSE06 and twice with dielectric-dependent PBE0, 6 runs (104 atoms): 415 to 674 s each on 16 vCPUs (AMD EPYC, Intel Xeon).", "melt and quench of the insulator on the channel with PET-MAD, 10 runs (284 atoms): 858 to 2,863 s each on 16 vCPUs (AMD EPYC, Intel Xeon).", "r²SCAN relaxation of the stack in our DFT code, 10 runs (380 atoms): 265 to 734 s each on 16 vCPUs (AMD EPYC, Intel Xeon)."]}